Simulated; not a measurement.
{"formula": "C3H12NNaO8P2", "space_group": "P-1", "property": "point defect", "of": {"defect": "F on O's site", "site": ["O", "2i", 0.3603, 0.2997, 0.9727]}, "method": {"name": "r²SCAN+rVV10 supercell at one k-point, searched from several starting structures in PBEsol, corrected for its size, and set against HSE06's band edges", "program": "VASP 6.6.1, with our DFT code for the band edges and the permittivity, and pydefect 0.10.1 for the correction"}, "notes": ["Charges from +1 to −1 were calculated, in a supercell of 108 atoms whose images lie 9.7 Å apart. There, at one mean-value k-point, away from Γ, VASP relaxed twelve defect structures with PBEsol, and then, with r²SCAN+rVV10, the best at each charge that the defect held. A relaxation stops, often at its first step in the second functional, once it is predicted to gain under 4 meV more in the first or 8 meV in the second, and that gain is counted. One that runs out of steps may have up to 50 meV left. The size correction (after Kumagai and Oba) uses a static permittivity of 4.3 to 5.6 by axis. Of three sites it is on the one that is lowest at a charge of +1, by 0.26 and 0.51 eV in PBEsol. Its other charges were started only there, and on another site its levels may differ. Of the eight sites that O has, only three were calculated.", "The remaining notes are on the crystal's structure and ground state.", "The gap in r²SCAN+rVV10 is typically 20 to 30% too narrow, by our tests."], "caution": "Some of these results are doubtful; see the notes after them.", "values": {"host_band_gap_eV": 6.67, "stable_charges": [1, -1], "transition_levels": [{"charges": "+1/-1", "above_valence_band_eV": 3.23, "below_conduction_band_eV": 3.44}], "formation_energy_with_fermi_level_at_valence_band_top_eV": {"+1": -2.2, "-1": 4.26}, "formation_energy_with_fermi_level_in_mid_gap_eV": 0.92, "growth_for_these_energies": {"chemical_potentials_from_elements_at_0_K_eV": {"F": -3.29, "O": -2.65}, "in_equilibrium_with": ["the phases into which the crystal would decompose, in its place", "elemental C", "solid CH₄ from the Materials Project", "solid NH₄H₂PO₄ from the Materials Project", "solid NH₄HPO₃F from the Materials Project"]}}, "structure": {"cell": {"a": 5.827, "b": 9.062, "c": 9.229, "alpha": 85.86, "beta": 77.03, "gamma": 87.71}, "sites": [["Na", "2i", 0.2012, 0.3996, 0.3808], ["C", "2i", 0.1155, 0.0143, 0.8091], ["C", "2i", 0.1696, 0.9446, 0.6597], ["C", "2i", 0.3363, 0.8088, 0.6459], ["P", "2i", 0.2363, 0.6614, 0.7929], ["P", "2i", 0.3518, 0.744, 0.457], ["O", "2i", 0.0177, 0.3701, 0.1955], ["O", "2i", 0.1587, 0.6387, 0.4594], ["O", "2i", 0.261, 0.7279, 0.942], ["O", "2i", 0.3567, 0.8772, 0.3472], ["O", "2i", 0.3603, 0.2997, 0.9727], ["O", "2i", 0.3962, 0.3389, 0.5783], ["O", "2i", 0.4133, 0.5331, 0.7595], ["O", "2i", 0.4305, 0.1597, 0.3411], ["N", "2i", 0.0133, 0.1656, 0.7876], ["H", "2i", -0.0154, 0.9519, 0.8908], ["H", "2i", 0.0045, 0.9144, 0.6333], ["H", "2i", 0.0432, 0.785, 0.113], ["H", "2i", 0.1352, 0.2316, 0.7167], ["H", "2i", 0.1321, 0.8414, 0.2604], ["H", "2i", 0.2483, 0.0284, 0.5735], ["H", "2i", 0.2291, 0.3285, 0.0559], ["H", "2i", 0.2725, 0.0255, 0.8525], ["H", "2i", 0.3809, 0.3856, 0.9002], ["H", "2i", 0.4251, 0.7161, 0.9705], ["H", "2i", 0.3958, 0.4235, 0.6462], ["H", "2i", 0.4124, 0.0509, 0.3424]], "relaxed_in": "r²SCAN+rVV10", "starting_structure": "a measured one from the Crystallography Open Database"}, "ground_state": {"method": "r²SCAN+rVV10", "program": "our DFT code", "energy_above_hull_meV_per_atom": 109, "magnetic_order": "none"}, "notes_on_the_results": {"notes": ["Aligned by the mean electrostatic potential, HSE06's valence-band top lies 0.72 eV below r²SCAN+rVV10's, and its conduction-band bottom 0.44 eV above r²SCAN+rVV10's, whose gap is 5.52 eV with the supercell's settings. Unless it is said below, a deep level stays put while those edges move, so its depth changes by that edge's shift.", "The level (+1/−1) takes more than one electron at once (negative U), and there the charge 0 lies 1.33 eV higher with its hole self-trapped (and its self-interaction taken out).", "At a charge of +1, it has 3 H at 1.41 to 1.50 Å, where O had 3 H at 0.98 to 1.46 Å, and lies 0.3 Å off the site. At a charge of −1, it has 1 H at 1.00 Å, where O had 2 H at 0.99 Å (of which 2 H are now 2.66 Å away), and lies 2.2 Å off the site, and one H atom has moved 1.2 Å off its site.", "By these energies the crystal can't form from H₂, N₂ and O₂ at 1000 K and 1 bar (−0.71 eV for H, −1.03 eV for N and −1.10 eV for O), so, of the growths that its competing phases allow, the one that needs the least of those gases is taken, whether or not it is the best. These energies put the crystal 109 meV per atom above its competing phases of other formulas, so it is taken as level with them, which narrows the chemical potentials' range or fixes them.", "These further numbers aren't settled. The distortion that traps the hole costs 1.53 eV, so that its light would peak at 3.24 eV.", "With the Fermi level at the valence-band top, the formation energy is 2.35 eV at a charge of 0. By these runs that charge is never stable.", "With the Fermi level less than 2.20 eV above the valence-band top, or less than 2.42 eV below the conduction-band bottom, its energy is below zero, so it would form until it had pushed the Fermi level back. No growth is in equilibrium with so unstable a crystal. Its own atoms' chemical potentials are on average 0.11 eV higher than those that are used, and one element's may be many times that, which would shift the formation energies, but not the levels.", "At a charge of −1 it has moved so far that it is really an interstitial beside a vacancy. Only the nearest neighbours are listed, so longer bonds may be left out. HSE06 often makes so wide a gap too narrow, by a few tenths of an eV or, in the widest, by over 2 eV, so levels may lie further from one edge or both than is given, and one just inside the true gap may be missed. The edges' error also passes into the formation energies of charged states, and of those with a shallow or localised carrier."], "on_the_method": {"known_error": "Twenty donors' levels were 0.15 eV from measured ones on average, but the seven deeper than 0.1 eV were 0.4 off and the worst 1.4; formation energies were 0.5 eV off for Schottky and Frenkel pairs, nearly all in halides, and a like calculation of neutral oxygen vacancies was 0.8 eV off."}}, "run_times": {"this_property": ["Our DFT code, r²SCAN single point, 2 runs (54 atoms): 8 s (24 k-points) and 18 s (84 k-points) on 16 vCPUs (AMD EPYC).", "Our DFT code, r²SCAN single point with band energies, 2 runs (54 atoms, 24 k-points): 17 s (bands at 29 k-points) and 20 s (bands at 85 k-points) on 16 vCPUs (AMD EPYC).", "Our DFT code, HSE06 single point (54 atoms, 12 k-points): 1.9 min on 16 vCPUs (AMD EPYC).", "Our DFT code, r²SCAN single point with band energies (54 atoms, 40 k-points, bands at 4 k-points): 12 s on 16 vCPUs (AMD EPYC).", "Our DFT code, r²SCAN DFPT Γ-point phonons, permittivity and Born charges with their ground state (54 atoms, 24 k-points, further k-points of its own for the field's response): 2.5 min on 16 vCPUs (AMD EPYC).", "pydefect, finite-size charge corrections, 33 runs: 2 to 4 s each on 4 vCPUs, summing to 89 s.", "Its runs, timed or not, include those on the perfect crystal, and any on an element, but not those behind its hull of competing phases."]}}